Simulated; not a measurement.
{"formula": "Cd(OH)Br", "space_group": "P6_3mc", "property": "spin–orbit splittings at the band edges", "method": {"name": "r²SCAN with spin–orbit coupling", "program": "dft", "known_error": "In our tests on 11 semiconductors with no atom heavier than tellurium, r²SCAN's split-off energies were typically 5% under the measured ones (in Carrier and Wei, arXiv:cond-mat/0403409), while its gaps are usually too narrow, and its spin splittings have had only one test against measurement (Sakano et al., arXiv:1205.3005)."}, "notes": ["The bands, and so the gap, were made self-consistent with spin–orbit coupling, with no atom moved.", "The remaining notes are on the crystal's structure and ground state.", "The gap of an oxide of Zn, Cd, In or tetravalent Sn in r²SCAN+rVV10 is often half the real one."], "structure": {"cell": {"a": 3.753, "c": 10.493}, "sites": [["Cd", "2b", "1/3", "2/3", 0], ["O", "2a", 0, 0, 0.0702], ["H", "2a", 0, 0, 0.1627], ["Br", "2b", "1/3", "2/3", 0.324]], "relaxed_in": "r²SCAN+rVV10", "starting_structure": "a calculated one, made by putting other elements into a structure from the Materials Project or the Crystallography Open Database and relaxing it with the learned potential PET-OMat"}, "values": {"r²SCAN_gap_without_the_coupling_eV": 2.21, "r²SCAN_gap_with_the_coupling_eV": 2.05, "valence_top_at": "Γ", "conduction_bottom_at": "Γ", "valence_spin_splitting_meV": 0, "valence_spin_splitting_coefficient_α_eV_Å": "under 0.05", "conduction_spin_splitting_meV": 0, "conduction_spin_splitting_coefficient_α_eV_Å": 0.13}, "ground_state": {"method": "r²SCAN+rVV10", "program": "dft", "energy_above_hull_meV_per_atom": 17, "magnetic_order": "none"}, "notes_on_the_results": {"notes": ["Without the coupling, neither edge is a threefold level that lies clear of the other bands, so no split-off energy is given.", "Spins at the valence edge: the band's two branches lie within 1 meV of each other. Near Γ they have no splitting that is linear in k, or one with a coefficient under 0.05 eV Å.", "Spins at the conduction edge: the band's two branches lie within 1 meV of each other. Near Γ they part by 2αk, with a linear coefficient α of 0.13 eV Å across [0 0 1] and next to nothing along it. The spins circle round the point at right angles to k, in Rashba's pattern. Their component along any one axis makes up at most 50% of their squared length, with each direction of k weighted by its splitting squared. Rashba's pattern makes up 100% of the spins' squared length, with the same weights.", "The remaining notes are on the crystal's structure and ground state.", "The crystal lies 17 meV per atom above another structure of this formula, one from our own calculations in space group P2_1/c."]}, "run_times": {"this_property": ["r²SCAN single point, 2 runs (8 atoms): 7 s (108 k-points) and 13 s (400 k-points) on 4 vCPUs (Intel Xeon).", "r²SCAN single point with band energies, 2 runs (8 atoms, 108 k-points): 8 s (bands at 3 k-points) and 11 s (bands at 63 k-points) on 4 vCPUs (Intel Xeon).", "r²SCAN+SOC single point with band energies (8 atoms, 108 k-points, with a search for the band edges over many further k-points): 14 s on 16 vCPUs (Intel Xeon).", "Together these used 6.3 vCPU-minutes."]}}